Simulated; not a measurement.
{"formula": "CaRu2Zn2B", "space_group": "P4/mmm", "property": "orbital make-up of the electronic states", "method": {"name": "r²SCAN, with Löwdin's projections of the states", "program": "our DFT code", "known_error": "In our tests on 61 crystals, our DFT code and VASP agreed within 0.05 eV on a centre and 1 point on a share nine times in ten, but another choice of orbitals often changes a share by 10 to 60% of itself, and typically moves a centre by 0.1 eV, or by 0.3 for an early metal's d and 0.7 for a metal's p."}, "notes": ["Our DFT code projects the states on free atoms' orbitals, made orthogonal by Löwdin's method, and our own script averages over energy, so counts and shares are approximate.", "A shell's centre is the mean energy of the middle 80% of its filled states, over all its element's atoms, and its marks are the means around their 10% and 90% points. Its count includes its share of the bonds, so a formally empty shell has one too.", "In our tests against measurement (in arXiv:1505.05245 and arXiv:2007.11150), r²SCAN put the d states of Zn and Cd 1.6 to 3.2 eV too high.", "Energies are from the Fermi level, and states are counted down to −12 eV, or −17 for Zn 3d and B 2p. A shell may have gaps between its marks, so its centre is a mean and needn't be a level. Weight in a distant band can pull a mark far out, and the centre too.", "Densities of states are of both spins, and are converged to about 5%, except beside narrow peaks and in dips. Those at the Fermi level are averaged over about 0.1 eV, so beside a steep edge they take in its tail.", "The rest of the states lies in shells that aren't named, such as most elements' outer s, or in no orbital, as between the atoms. Most metals' empty p shells aren't projected on, so their neighbours' counts and shares take in part of that weight.", "The empty d shell of Ca is projected on for the shares, and not for the counts.", "The d shell of Ca is wide enough to take in part of the neighbours' states, so its weight at the Fermi level can be too high."], "caution": "The crystal's structure or ground state is in some doubt; see the notes after the results.", "values": {"filled_shells": {"Ru 4d": {"electrons_per_atom": 7.7, "centre_eV": -2.12, "lower_mark_eV": -5.2, "upper_mark_eV": -0.4}, "Zn 3d": {"electrons_per_atom": 10.0, "centre_eV": -6.99, "lower_mark_eV": -7.4, "upper_mark_eV": -6.6}, "B 2p": {"electrons_per_atom": 2.5, "centre_eV": -3.21, "lower_mark_eV": -5.6, "upper_mark_eV": -0.9}}, "states_at_the_fermi_level_per_eV_per_atom": 0.63, "mean_states_per_eV_per_atom_in_ranges_from_the_fermi_level": {"−1.5 to 0 eV": 0.86, "−0.3 to 0 eV": 0.7, "0 to 0.3 eV": 0.48, "0 to 1.5 eV": 0.34}, "shares_at_the_fermi_level_percent": {"Ru 4d": 71, "Ca 3d": 7, "B 2p": 3, "Zn 3d": 1, "the rest": 17}, "states_at_the_fermi_level_per_eV_per_atom_of_its_element": {"Ca 3d": 0.26, "Ru 4d": 1.36, "Zn 3d": 0.024, "B 2p": 0.13}}, "structure": {"cell": {"a": 4.189, "c": 5.397}, "sites": [["Ca", "1a", 0, 0, 0], ["Ru", "2e", 0, 0.5, 0.5], ["Zn", "2h", 0.5, 0.5, 0.2337], ["B", "1b", 0, 0, 0.5]], "relaxed_in": "r²SCAN", "starting_structure": "a calculated one from the Alexandria database"}, "ground_state": {"method": "r²SCAN", "program": "our DFT code", "energy_above_hull_meV_per_atom": 26, "magnetic_order": "ferromagnetic", "kind_of_order_is_decided_in_this_method": false}, "notes_on_the_results": {"notes": ["Within 1.5 eV of the Fermi level the density of states, per eV and atom and averaged over about 0.1 eV, is highest (0.98) at −0.80 eV. Within 1.5 eV of the Fermi level it is lowest (0.22) at the upper end of that range.", "The remaining notes are on the crystal's structure and ground state.", "The magnetic order is undecided, since the lowest states are too close to rank with confidence. DFT often gives a metal weak moments that the real one lacks, so this one's may not be real."]}, "run_times": {"this_property": ["Our DFT code, r²SCAN single point with density of states, 2 runs (6 atoms, 567 k-points, 3,072-point k-mesh for the density of states, spin-polarised): 20 s each on 16 vCPUs (AMD EPYC).", "Of these, the runs added for the analysis of the shells (methods run: r²SCAN) used 5.3 vCPU-minutes.", "Of these, the runs added for the analysis of the Fermi level (methods run: r²SCAN) used 5.3 vCPU-minutes.", "A calculation may also rest on runs that weren't added for it."]}}